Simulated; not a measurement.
{"formula": "Cu9Au2Zn", "space_group": "P4/mmm", "property": "electric field gradients and quadrupole couplings", "method": {"name": "r²SCAN", "program": "dft", "known_error": "These runs use's own PAW data, which differ from the ground state's."}, "notes": ["The gradients are for atoms at rest. Vzz is the tensor's principal value of largest size. A coupling is the size of eQVzz/h, for the isotope's tabulated quadrupole moment Q (Stone, IAEA, INDC(NDS)-0833, 2021). A site's number counts its element's sites in the structure's order.", "Spin–orbit coupling is left out, which can move the gradients at and beside Au. In our tests it moved some heavy elements' by next to nothing, and Bi's in Bi₂Se₃ by over half."], "caution": "Some of these results are doubtful; see the notes after them.", "structure": {"cell": {"a": 3.703, "c": 11.09}, "sites": [["Cu", "1a", 0, 0, 0], ["Cu", "2e", 0, 0.5, 0.5], ["Cu", "2g", 0, 0, 0.3282], ["Cu", "4i", 0, 0.5, 0.1582], ["Au", "2h", 0.5, 0.5, 0.33], ["Zn", "1c", 0.5, 0.5, 0]], "relaxed_in": "r²SCAN", "starting_structure": "a calculated one from the Alexandria database"}, "values": {"sites": {"Cu1": {"Vzz_1e21_V_per_m2": -1.48, "asymmetry": 0.0, "isotope": "63Cu", "quadrupole_coupling_size_MHz": 7.9, "highest_NQR_line_MHz": 3.95}, "Cu2": {"Vzz_1e21_V_per_m2": 1.7, "asymmetry": 0.06, "isotope": "63Cu", "quadrupole_coupling_size_MHz": 9.04, "highest_NQR_line_MHz": 4.52}, "Cu3": {"Vzz_1e21_V_per_m2": 1.72, "asymmetry": 0.0, "isotope": "63Cu", "quadrupole_coupling_size_MHz": 9.16, "highest_NQR_line_MHz": 4.58}, "Cu4": {"Vzz_1e21_V_per_m2": null}, "Au": {"Vzz_1e21_V_per_m2": -0.15, "asymmetry": 0.0, "Vzz_axis": "along c", "isotope": "197Au", "quadrupole_coupling_size_MHz": 1.95, "highest_NQR_line_MHz": 0.976}, "Zn": {"Vzz_1e21_V_per_m2": null}}}, "ground_state": {"method": "r²SCAN", "program": "dft", "energy_above_hull_meV_per_atom": 9, "magnetic_order": "none"}, "notes_on_the_results": {"notes": ["In 10²¹ V/m², Vzz comes out as −0.32 (asymmetry 0.16) at Cu4 and +0.29 (asymmetry 0.00) at Zn. That isn't given as a value, since it changes much with the k-points.", "At Au, a coarser mesh of k-points changes the gradient by 5%.", "By Löwdin's projections in the DFT code, Au's d orbitals hold 9.74 electrons, and dxy + dx²−y² − (dxz + dyz)/2 − dz² is 0.00, with z along the axis of Vzz. These counts move charge from anions to cations, so they compare only between sites with like neighbours, and to about 0.03 electron. A positive imbalance makes Vzz more positive, but uneven p orbitals, which aren't counted, often outweigh it.", "The gradient at Au is less sure than the known error says. Those of linear gold(I) were 11 to 38% too small, and those of square-planar gold(III) up to 1.9 mm/s off, most of all where the measured one is near zero.", "At Cu1, Cu2 and Cu3, a coarser mesh of k-points may change the gradient by up to a quarter, or by 0.04 × 10²¹ V/m² where it is small."]}, "run_times": {"this_property": ["r²SCAN single point with electric field gradients (12 atoms, 1,152 k-points): 76 s on 4 vCPUs (Intel Xeon).", "r²SCAN single point with electric field gradients on a coarser k-mesh as a check (12 atoms, 588 k-points): 21 s on 4 vCPUs (Intel Xeon).", "r²SCAN single point (12 atoms, 588 k-points): 54 s on 4 vCPUs (AMD EPYC).", "Together these used 10 vCPU-minutes."]}}